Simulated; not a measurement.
{"formula": "GeI2", "space_group": "P-3m1", "property": "the gap and the moments in a hybrid functional", "method": {"name": "a hybrid functional, starting from the crystal as relaxed in r²SCAN+rVV10", "program": "dft", "settings": {"hybrid": "r2SCAN0"}, "run_in": "r²SCAN0", "as_run": ["The DFT code calculated the crystal as relaxed in r²SCAN+rVV10, with no atom moved, in r²SCAN0, which has 25% exact exchange at every range, with the rest of exchange and correlation from r²SCAN."], "in_general": "Bands and any moments are made self-consistent in the hybrid from the ground state's magnetic order, with atoms held and without spin–orbit coupling. The less a crystal screens, the more exact exchange it needs. In our tests against 125 nonmagnetic solids' measured gaps, HSE06 was mostly nearer where PBE0 gave under 5 eV, which averaged 0.5 too wide. PBE0 was nearer above. Beyond 6.5 eV both fell short. The DFT code gives the levels and the moments, and our own scripts find the band edges among them.", "caveats": ["Spin–orbit coupling, which is left out, may narrow this gap. In our tests on 207 iodides, pooled over methods from PBE and r²SCAN to hybrids and G₀W₀, it took 0.2 eV off the gap in the median, and up to 0.5."]}, "notes": ["The DFT code calculated the crystal as relaxed in r²SCAN+rVV10, with no atom moved, in r²SCAN0, which has 25% exact exchange at every range, with the rest of exchange and correlation from r²SCAN."], "values": {"band_gap_by_r²SCAN0_in_eV": 3.4}, "structure": {"cell": {"a": 4.223, "c": 6.895}, "sites": [["Ge", "1a", 0, 0, 0], ["I", "2d", "1/3", "2/3", 0.2534]], "relaxed_in": "r²SCAN+rVV10", "starting_structure": "a calculated one from the Materials Cloud three-dimensional crystals database, as copied in the data set Massive Atomic Diversity"}, "notes_on_the_results": {"notes": ["Band gap (r²SCAN0): 3.40 eV, indirect, from a point near k = (0.1, 0, 0.42) to A. At their nearest, the two edges' k-points lie 0.19 Å⁻¹ apart. The least direct gap is 3.42 eV, at A. Spin–orbit coupling, which is left out, may narrow this gap. In our tests on 207 iodides, pooled over methods from PBE and r²SCAN to hybrids and G₀W₀, it took 0.2 eV off the gap in the median, and up to 0.5. r²SCAN+rVV10's own gap is 2.19 eV, and its least direct gap is 2.21 eV. Here k is in the reciprocal axes of the conventional cell."]}, "run_times": {"this_calculation": ["r²SCAN0 single point with band energies (3 atoms, 144 k-points, bands at 3 k-points): 18 s on 16 vCPUs (AMD EPYC)."]}}